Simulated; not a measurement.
{"formula": "CdZn4S5", "space_group": "P3m1", "property": "surface energy and band edges", "of": {"face": "(1 1 -2 0)", "termination": "CdZn4S5, with CdZn4S5 at 1.93 Å beneath it as cut"}, "method": {"name": "r²SCAN on a slab, with HSE06 for the band edges that are marked so", "program": "dft", "known_error": "In our tests on ten faces, ionisation energies were on average 0.4 eV off in HSE06 and 0.8 in r²SCAN, and up to 1.1 and 1.7 too low (MgO), and seven faces' affinities 0.3 and 0.4 eV off on average, and up to 0.9 and 1.2; the surface energy is untested."}, "notes": ["The cut breaks 7.5 Zn–S (2.35 to 2.36 Å) and 1.9 Cd–S (2.48 Å) bonds per nm², for the two new faces together.", "The slab is bare and stoichiometric. A learned potential (PET-OMat) chose its cut and starting positions, from which r²SCAN relaxed it, with its middle held. A reconstruction may have been missed.", "The remaining notes are on the crystal's structure and ground state.", "The gap in r²SCAN is typically 20 to 30% too narrow, by our tests."], "structure": {"cell": {"a": 3.864, "c": 31.972}, "sites": [["Cd", "1a", 0, 0, 0], ["Cd", "1a", 0, 0, 0.2094], ["Zn", "1a", 0, 0, 0.4092], ["Zn", "1a", 0, 0, 0.6029], ["Zn", "1a", 0, 0, 0.7966], ["Zn", "1b", "1/3", "2/3", 0.1027], ["Zn", "1b", "1/3", "2/3", 0.3123], ["Zn", "1b", "1/3", "2/3", 0.506], ["Zn", "1b", "1/3", "2/3", 0.6998], ["Zn", "1b", "1/3", "2/3", 0.8932], ["S", "1a", 0, 0, 0.0791], ["S", "1a", 0, 0, 0.2885], ["S", "1a", 0, 0, 0.4822], ["S", "1a", 0, 0, 0.676], ["S", "1a", 0, 0, 0.8697], ["S", "1b", "1/3", "2/3", 0.1754], ["S", "1b", "1/3", "2/3", 0.3854], ["S", "1b", "1/3", "2/3", 0.5791], ["S", "1b", "1/3", "2/3", 0.7728], ["S", "1b", "1/3", "2/3", 0.9659]], "relaxed_in": "r²SCAN", "starting_structure": "a calculated one from the Materials Project", "slab": {"atoms": 180, "thickness_A": 17.4, "surface_cell": {"a": 6.69, "b": 31.97, "gamma": 90.0}}}, "values": {"surface_energy_J_per_m2": 0.42, "ionisation_energy_eV": 5.94, "electron_affinity_eV": 3.98, "ionisation_energy_hse06_eV": 6.34, "electron_affinity_hse06_eV": 3.77, "gap_at_face_eV": 1.97, "tensile_surface_stress_averaged_over_directions_N_per_m": 0.3, "outer_atoms_move_out_from_slab_middle_A": {"Zn": {"least": -0.56, "greatest": -0.35}, "S": {"least": -0.02, "greatest": 0.52}, "Cd": -0.07}}, "ground_state": {"method": "r²SCAN", "program": "dft", "energy_above_hull_meV_per_atom": 23, "magnetic_order": "none"}, "run_times": {"this_property": ["The learned potential PET-OMat, first guess at the structure, which DFT may not use (20 atoms): 10 s on 4 vCPUs (Intel Xeon).", "The learned potential PET-OMat, screening and relaxations of candidate slabs, 4 runs (at most 128 atoms): from 66 s (1 face) to 3.1 min (15 faces) on 16 vCPUs, summing to 9.2 min.", "r²SCAN relaxation in a fixed cell (120 atoms, 3 k-points, cell with vacuum, 4 steps): 98 s on 16 vCPUs (AMD EPYC).", "r²SCAN single point (120 atoms, 3 k-points, cell with vacuum): 5 s on one H100 GPU.", "r²SCAN single point, 2 runs (20 atoms): 28 s (48 k-points) and 36 s (39 k-points) on 4 vCPUs.", "r²SCAN single point (20 atoms, 560 k-points): 68 s on 16 vCPUs (AMD EPYC).", "r²SCAN relaxation in a fixed cell, 6 runs (cell with vacuum): from 76 s (80 atoms, 5 k-points, 5 steps) to 11 min (120 atoms, 20 k-points, 5 steps) on 16 vCPUs (AMD EPYC), summing to 21 min.", "r²SCAN single point, 14 runs: from 30 s (80 atoms, 4 k-points, cell with vacuum) to 11 min (120 atoms, 28 k-points, cell with vacuum) on 16 vCPUs (AMD EPYC), summing to 43 min.", "r²SCAN single point, 2 runs (20 atoms, 48 k-points): 34 s each on 4 vCPUs (AMD EPYC).", "r²SCAN single point with band energies, 3 runs (cell with vacuum): from 4.5 min (120 atoms, 6 k-points, bands at 15 k-points) to 21 min (120 atoms, 28 k-points, bands at 14 k-points) on 16 vCPUs (AMD EPYC), summing to 32 min.", "r²SCAN single point with band energies, 2 runs (20 atoms, bands at 1 k-point): 13 s (36 k-points) and 13 s (27 k-points) on 4 vCPUs (AMD EPYC).", "HSE06 single point (20 atoms, 36 k-points): 25 s on 16 vCPUs (AMD EPYC).", "HSE06 single point, 3 runs (cell with vacuum): from 5.1 min (120 atoms, 2 k-points) to 13 min (80 atoms, 6 k-points) on 16 vCPUs (AMD EPYC), summing to 24 min.", "Together these used 35 vCPU-hours and 5 s of an H100.", "These runs were for 4 cuts of its faces together."]}}